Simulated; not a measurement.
{"formula": "Ni3Pd2", "space_group": "R-3m", "property": "surface energy and work function", "of": {"face": "(1 0 -1 1)", "termination": "half a plane of Ni, with Pd at 0.47 Å, Ni at 0.90 Å and Ni at 1.38 Å beneath it as cut"}, "method": {"name": "r²SCAN on a slab", "program": "dft", "known_error": "In our r²SCAN tests on four faces of Fe and Ni, work functions were 0.25 to 1.0 eV too low, and Fe's mean surface energy matched measurement; other magnets' are untested."}, "notes": ["The slab was started in the crystal's magnetic order, and no other was tried at the face.", "The surface stress is rough: in our test on one face of a metal, it went from 0.8 to 1.9 N/m with the mesh and the thickness.", "The moments are sizes, for each element's outermost atoms, however deep those lie. Each is within a sphere whose radius is about 0.4 of its atom's shortest bond, so a change in that bond at the face changes the value by that alone.", "The cut leaves half of one plane on each side, and a face that ends in a whole plane can have very different values.", "The cut breaks 32.5 Ni–Ni (2.46 to 2.64 Å), 21.7 Pd–Pd (2.64 to 2.84 Å) and 7.2 Ni–Pd (2.60 Å) bonds per nm², for the two new faces together.", "The slab is bare and stoichiometric. A learned potential (PET-OMat) chose its cut and starting positions, from which r²SCAN relaxed it. A reconstruction may have been missed, and no other thickness was tried.", "The remaining notes are on the crystal's structure and ground state.", "r²SCAN can give a metal moments that are too large, or that the real one lacks, and can choose the wrong order."], "caution": "The crystal's structure or ground state is in some doubt; see the notes after the results.", "values": {"surface_energy_J_per_m2": 1.78, "work_function_eV": 4.68, "tensile_surface_stress_averaged_over_directions_N_per_m": 1.1, "outer_atoms_move_out_from_slab_middle_A": {"Ni": -0.55}, "moment_within_spheres_of_topmost_atoms_μB": {"Ni": 0.91}, "their_moment_within_spheres_in_the_crystal_μB": {"Ni": 0.79}}, "structure": {"cell": {"a": 2.64, "c": 31.405}, "sites": [["Ni", "3a", 0, 0, 0], ["Ni", "6c", 0, 0, 0.3949], ["Pd", "6c", 0, 0, 0.2048]], "relaxed_in": "r²SCAN", "starting_structure": "a calculated one from the Alexandria database", "slab": {"atoms": 50, "thickness_A": 11.4, "surface_cell": {"a": 2.64, "b": 20.99, "gamma": 90.0}}}, "ground_state": {"method": "r²SCAN", "program": "dft", "energy_above_hull_meV_per_atom": 77, "magnetic_order": "antiferromagnetic", "kind_of_order_is_decided_in_this_method": false}, "notes_on_the_results": {"notes": ["Another cut of this face gives 1.83 J/m².", "The remaining notes are on the crystal's structure and ground state.", "The magnetic order is undecided, since the lowest states are too close to rank with confidence."]}, "run_times": {"this_property": ["The learned potential PET-OMat, first guess at the structure, which DFT may not use (10 atoms): 8 s on 4 vCPUs (Intel Xeon).", "The learned potential PET-OMat, screening and relaxations of candidate slabs, 3 runs (at most 96 atoms): from 51 s (1 face) to 2.8 min (14 faces) on 16 vCPUs (AMD EPYC), summing to 4.5 min.", "r²SCAN relaxation in a fixed cell, 5 runs (spin-polarised, cell with vacuum): from 22 s (10 atoms, 196 k-points, 4 steps) to 34 min (50 atoms, 28 k-points, 11 steps) on 16 vCPUs (Intel Xeon), summing to 75 min.", "r²SCAN single point, 8 runs (spin-polarised): from 34 s (10 atoms, 441 k-points, cell with vacuum) to 11 min (50 atoms, 63 k-points, cell with vacuum) on 16 vCPUs (Intel Xeon), summing to 41 min.", "Together these used 32 vCPU-hours.", "These runs were for 5 cuts of its faces together."]}}